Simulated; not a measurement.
{"formula": "Eu4LuSn3S12", "space_group": "Pmc2_1", "property": "Bader charges", "method": {"name": "r²SCAN, with Bader's analysis of the density", "program": "our DFT code", "known_error": "In our tests on over 100 crystals, our DFT code's and VASP's mean charges of an element differed by 0.01 e in the median, and by about 0.3 e at most, in perchlorates, where our DFT code's match a calculation with all the electrons."}, "notes": ["Sites are numbered by element in the order of the structure's list, and are given only where an element's atoms differ by 0.05 e or more.", "A Bader charge is not an oxidation state: in a salt it's usually smaller, and in an alloy it also counts how the atoms share the space.", "Our own script averages the atoms' charges, and gives any maximum of the density on a bond between two like atoms of a non-metal or metalloid to those atoms.", "The values leave out spin–orbit coupling.", "The remaining notes are on the crystal's structure and ground state.", "r²SCAN can make the volume of a compound of divalent Eu 5% too small.", "r²SCAN can choose the wrong magnetic order in a metal."], "caution": "Some of these results are doubtful; see the notes after them.", "structure": {"cell": {"a": 3.929, "b": 20.179, "c": 11.44}, "sites": [["Eu", "2a", 0, 0.086, 0], ["Eu", "2a", 0, 0.2581, 0.2242], ["Eu", "2a", 0, 0.3787, 0.5895], ["Eu", "2a", 0, 0.4139, 0.9647], ["Lu", "2a", 0, 0.103, 0.6391], ["Sn", "2b", 0.5, 0.0868, 0.3323], ["Sn", "2b", 0.5, 0.2471, 0.8139], ["Sn", "2b", 0.5, 0.4225, 0.3028], ["S", "2a", 0, 0.0135, 0.2603], ["S", "2a", 0, 0.1569, 0.4162], ["S", "2a", 0, 0.238, 0.662], ["S", "2a", 0, 0.2462, 0.9608], ["S", "2a", 0, 0.4884, 0.239], ["S", "2b", 0.5, 0.0288, 0.5302], ["S", "2b", 0.5, 0.1205, 0.8061], ["S", "2b", 0.5, 0.1553, 0.1504], ["S", "2b", 0.5, 0.317, 0.4107], ["S", "2b", 0.5, 0.3517, 0.1224], ["S", "2b", 0.5, 0.3704, 0.7844], ["S", "2b", 0.5, 0.4776, 0.4999]], "relaxed_in": "r²SCAN", "starting_structure": "a calculated one from the Materials Project"}, "values": {"mean_charges_e": null}, "ground_state": {"method": "r²SCAN", "program": "our DFT code", "energy_above_hull_meV_per_atom": 0, "magnetic_order": "ferrimagnetic", "kind_of_order_is_decided_in_this_method": false}, "notes_on_the_results": {"notes": ["A run for this analysis departs from the ground state's: a moment differs by 13.41 μB. So one of the two isn't converged, or they are in different states. For that reason its figures, which follow, don't count as the crystal's values.", "Bader charges, in e, as each element's mean: Eu +1.64, Lu +2.00, Sn +1.66 and S −1.13.", "Where an element's atoms differ, their charges by site are: Sn1 +1.69, Sn2 +1.69, Sn3 +1.61, S1 −1.08, S2 −1.06, S3 −1.08, S4 −1.03, S5 −0.99, S6 −1.22, S7 −1.22, S8 −1.18, S9 −1.13, S10 −1.19, S11 −1.19 and S12 −1.20.", "The atoms' regions have mean volumes, in Å³, of: Eu 18.9, Lu 14.0, Sn 15.2 and S 26.5.", "The remaining notes are on the crystal's structure and ground state.", "The magnetic order is undecided, since the lowest states are too close to rank with confidence.", "r²SCAN puts europium's filled 4f states too high, which often closes a gap, and then makes its magnetic order unreliable. In that functional the crystal's electrons nearly fill whole bands, so the real one may well be a semiconductor.", "Spin–orbit coupling takes the ground state's density of states at the Fermi level from 0.81 to 1.45 per eV per atom. So large a change may come from a sharp peak, and is then unreliable."]}, "run_times": {"this_property": ["Our DFT code, r²SCAN single point with Bader charges, with its SCF unconverged (40 atoms, 108 k-points, spin-polarised): 30 min on 16 vCPUs (AMD EPYC).", "Our DFT code, r²SCAN single point with Bader charges (40 atoms, 108 k-points, spin-polarised): 51 min on 32 vCPUs (Intel Xeon).", "Together these used 35 vCPU-hours."]}}